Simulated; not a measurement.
{"material": "amorphous SiO₂/largely crystalline HfO₂ with an oxide layer of 75% Cs and 25% Mg", "family": "dipole layers between amorphous silica and largely crystalline hafnia", "design": {"dopant": "Cs", "codopant": "Mg", "share": 25}, "added_cations_1e14_per_cm2": {"Cs": 5.44, "Mg": 1.81}, "method": "Learned potentials made this structure. NEP89 quenched the two films, and PET-MAD relaxed them, and then, with every mass set to 25 u, melted the middle of the stack at 5000 K, held it at 3200 K for 4.5 ps, cooled it to 1400 K in 9 ps and then to 100 K, and relaxed it. r²SCAN at 500 eV (PAW, Γ point, dipole correction) then relaxed it for up to 12 steps, towards 0.12 eV/Å. Atoms tagged 0 stayed where the potentials put them, and those tagged 2 moved as one body. The undoped stacks' and crystalline oxides' values were calculated beforehand in the DFT code, with the same PAW files. A threshold shift is the vacuum step of a blank, which is the same stack with a layer of HfO₂, less this stack's.", "check_against_measurements": "This method missed its check: for six elements, differences between mean shifts were 0.32 V off, where 0.25 was allowed and predicting no change gives 0.44. That supports a large change's direction, and not its size. The other quantities are unchecked. No measured shift was compared for Cs.", "limits": "There is no silicon channel, gate metal or fixed charge, and the layer was put at the interface by hand. The potentials have no explicit long-range electrostatics. PET-MAD's energies favour large dipoles more than r²SCAN's do, so it probably exaggerates differences between layers. The slab's free faces can set its gap. The melt's height is fixed by an assumed volume for each oxide, which the added thickness mostly repeats.", "note": "This is one small glass. Its step scatters from glass to glass by 0.6 to 1.2 V, depending on the layer, so only the mean of many is a prediction. A state's shares are as the DFT code divides it among the atoms, and another division would give other shares.", "zero_of_the_shifts": "The blank only adds HfO₂ to HfO₂, which should shift nothing, yet its vacuum step lies 0.26 ± 0.05 V from that of the stack with no layer, for an unknown cause. So the zero of these shifts is unsure by about that much, and those from the blank were mostly more negative than the measured ones.", "threshold_shift_of_all_cells_V": {"mean": -1.752, "standard_error": 0.116, "cells": 122, "mean_from_the_stack_with_no_layer": -1.481}, "r2SCAN": {"vacuum_step_hafnia_less_silica_eV": -1.959, "slab_gap_eV": 3.763, "highest_filled_state_shares": {"O": 0.92, "Si": 0.0, "Hf": 0.06, "Cs": 0.02, "Mg": 0.0}, "lowest_empty_state_shares": {"O": 0.4, "Si": 0.0, "Hf": 0.59, "Cs": 0.01, "Mg": 0.0}, "threshold_shift_V": 0.129, "largest_force_left_eV_per_angstrom": 0.104, "dopants": {"Cs": {"effective_coordination_number": 5.27, "oxygen_bond_angstrom": 3.091, "share_of_its_oxygens_on_Si": 0.77, "share_of_its_oxygens_on_Hf": 0.31}, "Mg": {"effective_coordination_number": 3.85, "oxygen_bond_angstrom": 1.945, "share_of_its_oxygens_on_Si": 0.57, "share_of_its_oxygens_on_Hf": 0.43}}, "Si_O_Si_bridges": 45, "oxygens_on_one_Si": 7, "O_O_bonds": 0}, "structure_from_the_learned_potentials": {"cell_angstrom": [10.5, 10.5, 30.0], "elements": "O O Si O O Si O O O O Si Si O Si O O Si Si Si O Si O O O Si Si O O O O Si Si O O O O Si O O O O O Si O Si Si O Si O O O O Si O O O O O O O O Si O Si Si Si O O Si O O O O O Hf O O O O O O Hf Hf Hf Hf O Hf Hf O O O O O O O Hf O Hf O O O O O O Hf O Hf Hf O O Hf O Hf O O O O O Hf Hf Hf O O Hf O O O Hf O O O Hf Hf O O Hf O O O O Hf Hf O O Cs O O Cs Cs O Cs Mg Mg Cs O O Cs", "tags": "1001110011011110011100101001010001101000000101000011000101100111111101012112212121111221111122222121122112221122212211111111222211122122121122221111111111111", "positions_angstrom": [[8.747, 3.425, 9.694], [4.109, 6.675, 7.462], [1.584, 4.051, 7.985], [9.287, 9.582, 12.189], [6.661, 5.625, 11.501], [1.352, 3.938, 11.124], [2.352, 7.379, 5.709], [8.678, 5.124, 7.602], [4.003, 1.627, 10.372], [0.93, 5.38, 11.679], [1.629, 8.667, 6.429], [7.432, 7.015, 11.786], [0.483, 7.655, 12.748], [1.422, 8.852, 9.615], [4.024, 8.918, 12.386], [1.655, 8.47, 8.056], [7.398, 9.168, 8.518], [4.935, 7.694, 16.259], [9.244, 10.309, 10.625], [2.562, 3.22, 11.926], [3.836, 0.393, 6.287], [2.869, 3.189, 7.517], [5.28, 6.44, 17.249], [0.127, 3.354, 7.821], [1.68, 6.789, 11.98], [7.943, 5.652, 6.238], [7.91, 9.407, 5.418], [10.43, 9.152, 10.112], [6.96, 10.434, 7.598], [1.956, 7.644, 10.599], [5.672, 6.67, 7.882], [6.789, 10.482, 5.977], [5.194, 10.15, 5.737], [2.3, 10.222, 9.828], [6.397, 8.238, 11.623], [5.534, 3.272, 6.643], [9.515, 7.976, 12.188], [0.074, 8.82, 5.941], [6.182, 8.06, 8.577], [6.534, 6.389, 6.55], [7.602, 4.289, 5.366], [2.514, 9.981, 6.035], [3.943, 3.288, 6.288], [4.776, 9.613, 9.985], [9.007, 8.393, 6.144], [4.842, 8.424, 11.107], [3.984, 0.674, 7.892], [2.973, 6.073, 6.456], [8.116, 2.613, 7.269], [3.692, 1.853, 5.533], [0.097, 2.968, 11.46], [1.752, 4.165, 9.589], [9.042, 3.619, 8.117], [3.614, 4.779, 5.634], [7.008, 1.477, 5.333], [4.558, 6.883, 10.546], [8.846, 6.849, 5.591], [2.823, 6.454, 13.021], [8.309, 7.29, 13.184], [8.65, 8.45, 7.742], [5.913, 5.393, 8.85], [3.785, 0.305, 9.475], [10.038, 1.019, 9.728], [9.421, 2.257, 10.598], [4.122, 2.806, 11.517], [5.414, 5.493, 10.41], [8.805, 7.206, 10.901], [4.65, 4.151, 10.753], [7.038, 2.917, 6.103], [7.879, 9.751, 9.918], [1.665, 5.462, 7.207], [4.89, 2.401, 12.817], [0.458, 6.015, 24.661], [9.251, 2.54, 21.038], [2.702, 4.254, 20.496], [8.099, 7.756, 22.652], [5.378, 0.761, 22.847], [0.615, 9.223, 17.394], [8.143, 2.504, 24.606], [1.517, 6.151, 20.416], [0.453, 2.515, 24.666], [5.044, 9.514, 18.903], [2.691, 7.802, 20.589], [0.056, 5.823, 19.062], [5.364, 5.958, 19.22], [0.451, 9.518, 24.667], [6.851, 4.256, 24.234], [8.024, 7.604, 20.541], [8.931, 9.52, 20.928], [4.043, 4.28, 18.988], [6.577, 0.187, 19.334], [3.45, 7.986, 18.764], [8.099, 4.253, 22.648], [8.143, 9.501, 24.612], [5.378, 4.261, 22.844], [1.601, 7.766, 24.238], [0.128, 0.763, 22.85], [2.716, 0.821, 20.511], [2.848, 7.772, 22.651], [6.75, 2.527, 20.49], [1.391, 9.339, 20.493], [8.098, 0.752, 22.654], [5.378, 7.764, 22.846], [1.323, 4.069, 18.951], [5.289, 2.596, 18.948], [0.126, 7.765, 22.851], [4.263, 2.511, 23.133], [6.849, 7.756, 24.237], [4.017, 9.522, 20.948], [3.972, 2.52, 20.959], [1.599, 0.766, 24.241], [8.148, 6.0, 24.607], [9.514, 2.51, 23.135], [9.258, 0.928, 18.977], [5.702, 2.509, 24.661], [2.894, 9.517, 24.611], [5.355, 9.103, 16.983], [0.799, 6.387, 17.383], [7.87, 4.262, 20.459], [10.469, 9.708, 19.097], [0.147, 2.535, 19.538], [9.296, 4.156, 18.937], [6.581, 4.415, 18.846], [7.94, 0.868, 20.536], [2.849, 4.264, 22.648], [2.899, 6.016, 24.602], [2.896, 2.519, 24.61], [9.516, 6.01, 23.135], [1.261, 0.925, 19.058], [3.334, 7.751, 15.802], [5.729, 2.371, 17.148], [9.512, 9.512, 23.138], [6.848, 0.756, 24.238], [6.781, 5.942, 20.786], [5.705, 6.009, 24.658], [4.266, 6.012, 23.129], [9.284, 5.938, 20.964], [0.128, 4.26, 22.85], [4.026, 6.061, 20.928], [1.494, 2.551, 20.99], [1.604, 4.263, 24.236], [4.262, 9.513, 23.136], [5.701, 9.509, 24.664], [2.849, 0.77, 22.654], [8.283, 2.24, 16.568], [8.518, 1.273, 11.494], [4.006, 0.828, 18.956], [1.793, 0.344, 12.804], [2.018, 4.686, 15.438], [5.649, 7.491, 14.822], [5.819, 4.422, 14.658], [3.938, 7.712, 13.875], [2.018, 7.912, 17.212], [8.641, 7.794, 16.119], [6.298, 7.95, 19.477], [9.43, 7.706, 19.076], [6.511, 0.147, 13.389]]}, "structure_after_r2SCAN": {"cell_angstrom": [10.5, 10.5, 30.0], "elements": "O O Si O O Si O O O O Si Si O Si O O Si Si Si O Si O O O Si Si O O O O Si Si O O O O Si O O O O O Si O Si Si O Si O O O O Si O O O O O O O O Si O Si Si Si O O Si O O O O O Hf O O O O O O Hf Hf Hf Hf O Hf Hf O O O O O O O Hf O Hf O O O O O O Hf O Hf Hf O O Hf O Hf O O O O O Hf Hf Hf O O Hf O O O Hf O O O Hf Hf O O Hf O O O O Hf Hf O O Cs O O Cs Cs O Cs Mg Mg Cs O O Cs", "tags": "1001110011011110011100101001010001101000000101000011000101100111111101012112212121111221111122222121122112221122212211111111222211122122121122221111111111111", "positions_angstrom": [[8.735, 3.441, 9.69], [4.109, 6.675, 7.462], [1.584, 4.051, 7.985], [9.292, 9.63, 12.191], [6.682, 5.674, 11.482], [1.322, 3.979, 11.125], [2.352, 7.379, 5.709], [8.678, 5.124, 7.602], [3.986, 1.68, 10.364], [0.92, 5.43, 11.67], [1.629, 8.667, 6.429], [7.458, 7.065, 11.754], [0.51, 7.712, 12.711], [1.43, 8.879, 9.607], [4.034, 9.006, 12.294], [1.655, 8.47, 8.056], [7.398, 9.168, 8.518], [5.099, 7.884, 16.052], [9.245, 10.352, 10.632], [2.529, 3.253, 11.918], [3.836, 0.393, 6.287], [2.869, 3.189, 7.517], [5.483, 6.659, 17.054], [0.127, 3.354, 7.821], [1.693, 6.829, 11.949], [7.943, 5.652, 6.238], [7.91, 9.407, 5.418], [10.45, 9.187, 10.142], [6.96, 10.434, 7.598], [1.97, 7.656, 10.563], [5.672, 6.67, 7.882], [6.789, 10.482, 5.977], [5.194, 10.15, 5.737], [2.326, 10.234, 9.824], [6.425, 8.287, 11.587], [5.534, 3.272, 6.643], [9.544, 8.027, 12.138], [0.074, 8.82, 5.941], [6.182, 8.06, 8.577], [6.534, 6.389, 6.55], [7.602, 4.289, 5.366], [2.514, 9.981, 6.035], [3.943, 3.288, 6.288], [4.837, 9.68, 9.942], [9.007, 8.393, 6.144], [4.882, 8.483, 11.048], [3.984, 0.674, 7.892], [2.973, 6.073, 6.456], [8.116, 2.613, 7.269], [3.692, 1.853, 5.533], [0.049, 3.041, 11.498], [1.733, 4.177, 9.591], [9.042, 3.619, 8.117], [3.614, 4.779, 5.634], [7.008, 1.477, 5.333], [4.582, 6.932, 10.526], [8.846, 6.849, 5.591], [2.858, 6.5, 12.967], [8.352, 7.315, 13.139], [8.65, 8.45, 7.742], [5.913, 5.393, 8.85], [3.798, 0.344, 9.473], [10.066, 1.065, 9.782], [9.402, 2.298, 10.623], [4.091, 2.85, 11.518], [5.421, 5.528, 10.408], [8.822, 7.258, 10.854], [4.642, 4.208, 10.798], [7.038, 2.917, 6.103], [7.9, 9.781, 9.9], [1.665, 5.462, 7.207], [4.829, 2.44, 12.838], [0.63, 6.262, 24.417], [9.444, 2.782, 20.795], [2.884, 4.5, 20.243], [8.27, 8.003, 22.408], [5.55, 1.008, 22.603], [0.759, 9.508, 17.134], [8.315, 2.751, 24.362], [1.7, 6.4, 20.146], [0.625, 2.762, 24.422], [5.216, 9.742, 18.651], [2.87, 8.048, 20.346], [0.229, 6.057, 18.816], [5.552, 6.191, 19.006], [0.623, 9.764, 24.423], [7.022, 4.502, 23.99], [8.199, 7.849, 20.305], [9.12, 9.765, 20.693], [4.227, 4.509, 18.746], [6.75, 0.393, 19.144], [3.608, 8.25, 18.52], [8.27, 4.5, 22.404], [8.314, 9.748, 24.368], [5.549, 4.508, 22.6], [1.772, 8.013, 23.994], [0.3, 1.01, 22.606], [2.907, 1.064, 20.261], [3.02, 8.019, 22.407], [6.947, 2.763, 20.253], [1.558, 9.564, 20.239], [8.27, 0.999, 22.41], [5.549, 8.011, 22.602], [1.506, 4.307, 18.7], [5.498, 2.824, 18.72], [0.298, 8.012, 22.607], [4.434, 2.758, 22.889], [7.021, 8.003, 23.992], [4.192, 9.765, 20.704], [4.16, 2.758, 20.717], [1.77, 1.012, 23.997], [8.319, 6.247, 24.363], [9.686, 2.757, 22.891], [9.427, 1.168, 18.726], [5.873, 2.756, 24.417], [3.066, 9.764, 24.367], [5.555, 9.309, 16.735], [0.934, 6.616, 17.133], [8.058, 4.505, 20.215], [10.639, 9.948, 18.857], [0.331, 2.777, 19.295], [9.473, 4.392, 18.684], [6.762, 4.653, 18.628], [8.123, 1.105, 20.296], [3.021, 4.51, 22.404], [3.071, 6.263, 24.358], [3.068, 2.766, 24.365], [9.688, 6.256, 22.89], [1.44, 1.162, 18.826], [3.494, 7.936, 15.651], [5.988, 2.552, 16.943], [9.684, 9.759, 22.894], [7.019, 1.003, 23.994], [6.969, 6.183, 20.56], [5.877, 6.256, 24.414], [4.438, 6.259, 22.885], [9.462, 6.182, 20.717], [0.3, 4.507, 22.606], [4.2, 6.305, 20.689], [1.68, 2.802, 20.739], [1.775, 4.51, 23.992], [4.433, 9.76, 22.892], [5.872, 9.756, 24.42], [3.02, 1.017, 22.41], [8.509, 2.191, 16.208], [8.477, 1.318, 11.496], [4.189, 1.064, 18.71], [1.804, 0.37, 12.795], [2.314, 4.778, 15.411], [5.767, 7.63, 14.606], [6.034, 4.526, 14.473], [4.008, 7.776, 13.736], [2.137, 8.151, 16.982], [8.664, 7.979, 15.965], [6.465, 8.19, 19.258], [9.612, 7.953, 18.848], [6.447, 0.192, 13.397]]}, "run_times": ["melt and quench of 2 cells with the learned potential PET-MAD, 64 runs (157 atoms): 2,923 to 5,324 s each on 4 vCPUs (AMD EPYC, Intel Xeon).", "r²SCAN relaxation, 126 runs (157 atoms): 111 to 1,093 s each on 16 vCPUs (AMD EPYC, Intel Xeon).", "HSE06 single point, 4 runs (157 atoms): 379 to 848 s each on 16 vCPUs (AMD EPYC, Intel Xeon)."]}